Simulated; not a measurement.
{"formula": "Cu2CdGeSe2S2", "space_group": "Fmm2", "property": "point defect", "of": {"defect": "Al on Ge's site"}, "method": {"name": "r²SCAN supercell at one k-point, searched from several starting structures in PBEsol, corrected for its size, and set against HSE06's band edges", "program": "VASP 6.6.1, with our DFT code for the band edges and the permittivity, and pydefect 0.10.1 for the correction", "known_error": "Twenty-four acceptors' levels were 0.26 eV from measured ones on average, and mostly too deep; formation energies were 0.5 eV off for Schottky and Frenkel pairs, nearly all in halides, and a like calculation of neutral oxygen vacancies was 0.8 eV off."}, "notes": ["Charges from +1 to −1 were calculated, in a supercell of 48 atoms whose images lie 10.4 Å apart. There, at one mean-value k-point, away from Γ, VASP relaxed eight defect structures with PBEsol, and then, with r²SCAN, the best at each charge that the defect held. A relaxation stops, often at its first step in the second functional, once it is predicted to gain under 4 meV more in the first or 8 meV in the second, and that gain is counted. One that runs out of steps may have up to 50 meV left. The size correction (after Kumagai and Oba) uses a static permittivity of 11.3 to 11.8 by axis, from our DFT code's perturbation theory with r²SCAN. That functional gives this crystal a direct gap of only 0.48 eV, so the permittivity is a rough one, from a coarse k-mesh that avoids the points of high symmetry.", "Only the nearest neighbours are listed, so longer bonds may be left out.", "The remaining notes are on the crystal's structure and ground state.", "r²SCAN puts Cu's and Ag's filled d levels too high, so such a compound's gap is typically 0.6 to 1.1 eV too narrow, and can close."], "values": {"host_band_gap_eV": 1.22, "stable_charges": [0, -1], "transition_levels": [{"charges": "0/-1", "above_valence_band_eV": 0.05, "below_conduction_band_eV": 1.17, "kind": "shallow acceptor"}], "formation_energy_with_fermi_level_at_valence_band_top_eV": {"0": 1.13, "-1": 1.18}, "formation_energy_with_fermi_level_in_mid_gap_eV": 0.57, "growth_for_these_energies": {"favours_the_defect": "most", "chemical_potentials_from_elements_at_0_K_eV": {"Al": -2.26, "Ge": 0.0}, "in_equilibrium_with": ["the phases into which the crystal would decompose, in its place", "elemental Ge", "solid GeSe₂ from the Materials Project", "solid Cu₅Ge₂S₇ (structure by analogy)", "solid Cu₅Ge₂Se₇ (structure by analogy)", "solid CuAlS₂ from the Materials Project"]}}, "structure": {"cell": {"a": 7.944, "b": 7.976, "c": 10.792}, "sites": [["Cu", "8b", 0.25, 0.25, 0], ["Cd", "4a", 0, 0, 0.228], ["Ge", "4a", 0, 0, 0.7329], ["Se", "8c", 0, 0.2324, 0.8714], ["S", "8d", 0.2248, 0, 0.6024]], "relaxed_in": "r²SCAN", "starting_structure": "a calculated one from the Open Quantum Materials Database"}, "ground_state": {"method": "r²SCAN", "program": "our DFT code", "energy_above_hull_meV_per_atom": 16, "magnetic_order": "none"}, "notes_on_the_results": {"notes": ["Aligned by the mean electrostatic potential, HSE06's valence-band top lies 0.59 eV below r²SCAN's, and its conduction-band bottom 0.14 eV above r²SCAN's, whose gap is 0.49 eV with the supercell's settings. Unless it is said below, a deep level stays put while those edges move, so its depth changes by that edge's shift.", "The level (0/−1) is shallow: no deeper state of its hole was found by a search that began in PBEsol, and a hydrogen-like model with a calculated band mass of 0.51 free-electron masses binds it by roughly 0.052 eV.", "At a charge of −1, it has 2 S at 2.26 Å and 2 Se at 2.36 Å, where Ge had 2 S at 2.27 Å and 2 Se at 2.38 Å.", "These energies put the crystal 16 meV per atom above its competing phases of other formulas, which is within the functional's error, so it is taken as level with them, which narrows the chemical potentials' range or fixes them.", "With the Fermi level less than 0.04 eV below the conduction-band bottom its energy is below zero, so it would form until it had pushed the Fermi level back."]}, "run_times": {"this_property": ["Our DFT code, r²SCAN single point (8 atoms, 4×4×4 k-mesh): 10 s on 4 vCPUs (Intel Xeon).", "Our DFT code, HSE06 single point with band energies (8 atoms, 5×5×5 k-mesh, bands at 2 k-points): 1.7 min on 16 vCPUs (Intel Xeon).", "Our DFT code, r²SCAN single point with band energies (8 atoms, 5×5×5 k-mesh, bands at 4 k-points): 13 s on 4 vCPUs (Intel Xeon).", "Our DFT code, r²SCAN DFPT permittivity and Born charges with their ground state (8 atoms, 4×4×4 k-mesh): 14 min on 4 vCPUs (Intel Xeon).", "Our DFT code, r²SCAN DFPT Γ-point phonons with their ground state (8 atoms, 4×4×4 k-mesh): 67 s on 16 vCPUs (Intel Xeon).", "pydefect, finite-size charge corrections, 7 runs: 2 s each on 4 vCPUs, summing to 14 s.", "Its runs, timed or not, include those on the perfect crystal, and any on an element, but not those behind its hull of competing phases."]}}